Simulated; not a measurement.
{"formula": "LaYAgZn", "space_group": "P4mm", "property": "magnetic ground state among collinear orders", "method": {"name": "r²SCAN", "program": "dft", "known_error": "On metals with no moment on V to Ni or in an f shell in our tests, it told rightly whether a magnet has a net moment or is an antiferromagnet in 4 of 7, gave moments to 7 of 18 that have no magnetic order, and made weak magnets' moments several times too large. Its competing phases and elements may have used any of our builds. Put on one zero, their energies agreed within 0.13 meV per atom in nine of ten, but about one magnetic run in fifty ended in another state."}, "notes": ["The moments are spins alone, and a site's is that within a sphere whose radius is about 0.4 of its atom's shortest bond."], "caution": "Some of these results are doubtful; see the notes after them.", "values": {"magnetic_order": "ferromagnetic", "kind_of_order_is_decided_in_this_method": false, "net_moment_μB_per_formula_unit": 0.18, "magnetisation_T": 0.021, "site_moments_μB": {"La": 0.09}, "spin_polarisation_at_fermi_level_percent": -10, "list_of_orders": [{"order": "parallel spins", "energy_meV_per_magnetic_atom": 0}, {"order": "no moments", "energy_meV_per_magnetic_atom": 7.0}]}, "structure": {"cell": {"a": 3.659, "c": 7.487}, "sites": [["La", "1a", 0, 0, 0], ["Y", "1a", 0, 0, 0.4861], ["Ag", "1b", 0.5, 0.5, 0.7119], ["Zn", "1b", 0.5, 0.5, 0.2655]], "relaxed_in": "r²SCAN", "starting_structure": "a calculated one from the Alexandria database"}, "ground_state": {"method": "r²SCAN", "program": "dft", "energy_above_hull_meV_per_atom": 7}, "notes_on_the_results": {"notes": ["By their coarse meshes of k-points, the list's energies can be several meV off.", "The polarisation is averaged over about 0.1 eV, and is negative since it favours the minority spin.", "The magnetic order is undecided, since a rougher run with opposed spins, which are slight within the atomic spheres, ended near or below parallel spins and wasn't followed up. The values are for the lowest of the other states. DFT often gives a metal weak moments that the real one lacks, so this one's may not be real.", "No state is clearly lower than this one, of those found from six collinear starts. The list's distances and energies, per La, are from rougher runs with fewer k-points, on the structure relaxed from parallel spins. With the two compared states relaxed and with the full k-points, the best other state lies 5.1 meV per La higher. One rougher run, whose opposed spins are slight within the atomic spheres, ended 0.1 meV per La above parallel spins, and isn't counted among the other states. So parallel spins may lead by less or not at all."]}}